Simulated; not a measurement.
{"formula": "FrBiMnCl6", "space_group": "P312", "property": "effective masses", "method": {"name": "r²SCAN+U+rVV10 without spin–orbit coupling or phonons, as the bare bands' conductivity masses, averaged over each edge's carriers at 300 K", "program": "The DFT code and BoltzTraP2 26.3.1"}, "notes": ["A carrier's mass is the harmonic mean over directions.", "The distance to the next band is the least at one k-point, among the states within 0.1 eV of the edge.", "A density-of-states mass is that of one band with both spins which would hold as many carriers.", "Spin–orbit coupling on its heavy atoms can change the masses markedly.", "The moments are held in their order, which a real crystal may have lost at 300 K. Another order, even of nearly the same energy, can halve or double a heavy mass.", "These masses can depend strongly on the U, and with the same U two codes differed by a quarter in one of our tests. Real carriers in such a crystal may hop as small polarons, which are left out.", "Coordinates of k are in the reciprocal axes of the conventional cell.", "The remaining notes are on the crystal's structure and ground state.", "Nearly all the compounds of Fr from which the hull is built are copies of like elements' compounds, so a missing competing phase is likelier than usual.", "In our tests on five chlorides and bromides, the gap in r²SCAN with a U was up to 1.5 eV too narrow.", "With spin–orbit coupling a gap in r²SCAN+U+rVV10 is usually too narrow, so it needn't be nearer the real one than the gap without.", "r²SCAN+U+rVV10 can choose the wrong magnetic order, or give one to a crystal that really has none."], "caution": "Some of these results are doubtful; see the notes after them.", "structure": {"cell": {"a": 6.839, "c": 7.824}, "sites": [["Fr", "1a", 0, 0, 0], ["Bi", "1d", "1/3", "2/3", 0.5], ["Mn", "1f", "2/3", "1/3", 0.5], ["Cl", "6l", 0.3822, 0.0188, 0.3073]], "relaxed_in": "r²SCAN+U+rVV10 (U = 1.7 eV on Mn)", "starting_structure": "a guess, made by putting other elements into another crystal's structure, with its cell estimated from like compounds, by learned potentials and a fit to DFT's volumes"}, "values": {"electron_mass_mₑ": 1.5, "electron_masses_by_direction_mₑ": {"in the ab plane": 1.2, "along c": 3.3}, "electron_density_of_states_mass_mₑ": 0.98, "effective_density_of_conduction_states_at_300_K_per_cm3": 2.4e+19, "conduction_bottom_at": "A", "distance_to_the_next_conduction_band_of_its_spin_eV": 0.38, "distance_to_the_conduction_bottom_of_the_other_spin_eV": 0.06, "hole_mass_mₑ": 12, "hole_masses_by_direction_mₑ": {"in the ab plane": 11, "along c": 13}, "hole_density_of_states_mass_mₑ": 8.5, "effective_density_of_valence_states_at_300_K_per_cm3": 6.2e+20, "valence_top_at": "near k = (0.67, −0.33, 0.2)", "distance_to_the_next_valence_band_of_its_spin_eV": 0.0, "distance_to_the_valence_top_of_the_other_spin_eV": 0.36}, "ground_state": {"method": "r²SCAN+U+rVV10", "program": "dft", "energy_above_hull_meV_per_atom": 38, "magnetic_order": "ferromagnetic", "kind_of_order_is_decided_in_this_method": false}, "notes_on_the_results": {"notes": ["The remaining notes are on the crystal's structure and ground state.", "The magnetic order is undecided, since the lowest states are too close to rank with confidence.", "The gap depends on the order: in r²SCAN+U+rVV10 and on the same k-points, another state, with opposed spins and no net moment, has a gap that is 0.07 eV wider."], "on_the_method": {"known_error": "We have no test on magnets or on bands as narrow as its holes', whose masses depend strongly on the functional and the U, and whose real carriers often hop as small polarons."}}, "run_times": {"this_property": ["r²SCAN+U+rVV10 single point with band energies, 6 runs (9 atoms, 180 k-points, spin-polarised): from 21 s (bands at 1 k-point) to 64 s (bands at 320 k-points) on 16 vCPUs, summing to 4.3 min.", "BoltzTraP2, band interpolation and Boltzmann transport (9 atoms, 10 bands, 211 irreducible k-points): 6 s on 4 vCPUs (AMD EPYC).", "Together these used 70 vCPU-minutes."]}}